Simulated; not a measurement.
{"formula": "LaYSe2", "space_group": "R-3m", "property": "electric field gradients and quadrupole couplings", "method": {"name": "r²SCAN+rVV10", "program": "dft", "known_error": "In our tests on 74 crystals, 83 quadrupole couplings of various elements lay typically 10% from the measured ones, and within 25% four times in five, though small ones can be far off."}, "notes": ["The gradients are for atoms at rest. Vzz is the tensor's principal value of largest size. A coupling is the size of eQVzz/h, for the isotope's tabulated quadrupole moment Q (Stone, IAEA, INDC(NDS)-0833, 2021)."], "caution": "Some of these results are doubtful; see the notes after them.", "structure": {"cell": {"a": 4.137, "c": 20.859}, "sites": [["La", "3a", 0, 0, 0], ["Y", "3b", 0, 0, 0.5], ["Se", "6c", 0, 0, 0.2434]], "relaxed_in": "r²SCAN+rVV10", "starting_structure": "a calculated one from the Alexandria database"}, "values": {"sites": {"La": {"Vzz_1e21_V_per_m2": -2.16, "asymmetry": 0.0, "Vzz_axis": "along c", "isotope": "139La", "quadrupole_coupling_size_MHz": 10.7, "highest_NQR_line_MHz": 2.3}, "Y": {"Vzz_1e21_V_per_m2": 0.11, "asymmetry": 0.0}, "Se": {"Vzz_1e21_V_per_m2": 0.01}}}, "ground_state": {"method": "r²SCAN+rVV10", "program": "dft", "energy_above_hull_meV_per_atom": 0, "magnetic_order": "none"}, "notes_on_the_results": {"notes": ["At Y and Se, a coarser mesh of k-points may change the gradient by up to a quarter, or by 0.04 × 10²¹ V/m² where it is small.", "At Se the asymmetry comes out as 0.00. Only Vzz is given as a value, and it shows only that the gradient is near zero, since in a metal so small a one may be mostly the k-mesh's noise."]}, "run_times": {"this_property": ["r²SCAN+rVV10 single point with electric field gradients, 2 runs (4 atoms): 10 s (4,000 k-points) and 20 s (10,976 k-points) on 16 vCPUs (AMD EPYC)."]}}